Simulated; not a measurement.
{"formula": "CrS2", "space_group": "Fd-3m", "property": "orbital make-up of the electronic states", "method": {"name": "r²SCAN, with Löwdin's projections of the states", "program": "our DFT code", "known_error": "In our tests on 61 crystals, our DFT code and VASP agreed within 0.05 eV on a centre and 1 point on a share nine times in ten, but another choice of orbitals often changes a share by 10 to 60% of itself, and typically moves a centre by 0.1 eV, or by 0.3 for an early metal's d and 0.7 for a metal's p."}, "notes": ["Our DFT code projects the states on free atoms' orbitals, made orthogonal by Löwdin's method, and our own script averages over energy, so counts and shares are approximate.", "A shell's centre is the mean energy of the middle 80% of its filled states, over all its element's atoms, and its marks are the means around their 10% and 90% points. Its count includes its share of the bonds, so a formally empty shell has one too.", "Energies are from the Fermi level, and states are counted down to −17 eV. A shell may have gaps between its marks, so its centre is a mean and needn't be a level. Weight in a distant band can pull a mark far out, and the centre too.", "Densities of states are of both spins, and are converged to about 5%, except beside narrow peaks and in dips. Those at the Fermi level are averaged over about 0.1 eV, so beside a steep edge they take in its tail.", "The rest of the states lies in shells that aren't named, such as most elements' outer s, or in no orbital, as between the atoms. Most metals' empty p shells aren't projected on, so their neighbours' counts and shares take in part of that weight.", "The remaining notes are on the crystal's structure and ground state.", "Without a U, r²SCAN can turn an insulating sulfide or selenide with moments into a metal, as r²SCAN did GaV₄S₈ in our tests, though most such metals had no gap in HSE06 either.", "r²SCAN can give a metal moments that are too large, or that the real one lacks, and can choose the wrong order."], "caution": "The crystal's structure or ground state is in some doubt; see the notes after the results.", "values": {"filled_shells": {"Cr 3d": {"electrons_per_atom": 4.8, "centre_eV": -2.24, "lower_mark_eV": -5.8, "upper_mark_eV": -0.5}, "S 3p": {"electrons_per_atom": 4.4, "centre_eV": -2.74, "lower_mark_eV": -4.7, "upper_mark_eV": -0.7}}, "states_at_the_fermi_level_per_eV_per_atom": 0.81, "mean_states_per_eV_per_atom_in_ranges_from_the_fermi_level": {"−1.5 to 0 eV": 0.84, "−0.3 to 0 eV": 0.67, "0 to 0.3 eV": 0.52, "0 to 1.5 eV": 0.23}, "shares_at_the_fermi_level_percent": {"S 3p": 55, "Cr 3d": 42, "the rest": 3}, "states_at_the_fermi_level_per_eV_per_atom_of_its_element": {"Cr 3d": 1.01, "S 3p": 0.67}}, "structure": {"origin_choice": 2, "cell": {"a": 9.56}, "sites": [["Cr", "16c", 0, 0, 0], ["S", "32e", 0.2466, 0.2466, 0.2466]], "relaxed_in": "r²SCAN", "starting_structure": "a calculated one from the Materials Project"}, "ground_state": {"method": "r²SCAN", "program": "our DFT code", "energy_above_hull_meV_per_atom": 155, "magnetic_order": "ferromagnetic"}, "notes_on_the_results": {"notes": ["Within 1.5 eV of the Fermi level the density of states, per eV and atom and averaged over about 0.1 eV, is highest (1.18) at −0.60 eV. Unaveraged, it is under 0.002, as in a gap or a very light band, from about +0.78 to +1.18 eV.", "The remaining notes are on the crystal's structure and ground state.", "The crystal's relaxation began in space group R-3m with 12 atoms in the primitive cell, and ended within 0.03 Å of the higher symmetry of space group Fd-3m.", "The search of magnetic orders also led to another form, with space group F-43m and 18.20 Å³ per atom, which is 8 meV per atom lower.", "Another structure of this formula, one from the Materials Project in space group P-3m1, lies 24 meV per atom below the crystal."]}, "run_times": {"this_property": ["Our DFT code, r²SCAN single point with density of states (12 atoms, 7×7×7 k-mesh, 12×12×12 k-mesh for the density of states, spin-polarised): 15 s on 16 vCPUs (AMD EPYC)."]}}